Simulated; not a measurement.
{"film": "Mo", "face": "Mo(110)", "precursor": "Mo(PhEt)2", "co_reactants": ["H2O"], "abbreviations": {"PhEt": "ethylbenzene, C8H10"}, "about": "A calculated cycle of thermal atomic layer deposition (ALD), in growth on one face of the film itself, so it says nothing of nucleation on another material. Its values are calculated, and use a measurement only where they say so. The precursor and the process may never have been tried, and volatility wasn't calculated. * marks an adsorbed species, (g) a gas and (s) a solid. Formulas show which atoms are joined, and no multiple bonds.", "caveat": "In rev-vdW-DF2's tests of this slab with Cl, CO and an adatom, a finer k-mesh than the energies' moved an energy of adsorption by up to 0.03 eV (1.5%), a wider cell (where the site was the same) by 0.02 eV (0.8%), and more held layers by 0.02 eV (0.9%), where the percentages are of those energies' mean size. ", "series": ["Thermal ALD on Mo(110) with H2O, in which the metal's precursor changes", "Thermal ALD on Mo(110) from Mo(PhEt)2, in which the co-reactant changes", "Thermal ALD from Mo(PhEt)2 and H2O, in which the film or its face changes"], "conditions": "Mo(PhEt)2 at 10 Pa for 2 s, then H2O at 100 Pa for 10 s, each followed by 5 s in vacuum.", "method": {"slab": "The slab was cut from the crystal at rev-vdW-DF2's lattice (a = 3.149 Å), and is 6.7 Å thick, with its lowest 50% of atoms held.", "dft": "Plane-wave PAW DFT in our DFT code. Each adsorbed fragment and each step was calculated alone on a slab about 11 to 14 Å wide. Learned potentials proposed poses and paths, and rev-vdW-DF2 gave the structures and the adsorbates' harmonic vibrations. r²SCAN+rVV10, optB88-vdW and RPBE are single points on those. optB88-vdW is close kin to rev-vdW-DF2, so their agreement shows little. RPBE has no dispersion, and can leave a molecule unbound on those structures, which acts as a false barrier to its landing, so its kinetics means little for bulky precursors.", "network": "The steps were listed by rule: the loss of each ligand, the scissions of small fragments, chosen transfers of H and of ligands, and the ways to volatile products. A step outside that list may be faster. A metal complex or silane that any of our cycles doses is taken only in the pose in which it lands, even where a step makes it on the face. Some have a form that is lower by 0.2 to about 2 eV, so such a step can be far too slow. A larger ligand breaks down only by the one or two routes that a rough search with the learned potential PET-MAD found easiest, and takes H in one order. That choice matters: for one Ru precursor, adding other cycles' carbon fragments cut the growth 7 to 600 times, and the precursor's own deposition thousands of times.", "rates": "Harmonic transition-state theory, on the adsorbates' own modes less a saddle's lowest, with those under 50 cm⁻¹ raised to that, and ideal gases with their full entropy. There's no tunnelling, and equivalent paths count once. Diffusion and a molecule's landing in its adsorbed state are assumed to have no barrier. An atom joins or leaves a solid, with no barrier, as a bare adatom. On a flat face a lone one usually lies well above the solid, so the last ligand may leave more easily at a real step or island. A metal atom can also do so with one of the face's O, as at a kink, and in a further run with one halogen. Either can give etching, which may or may not be real. Where DFT's layers of a compound film's own elements, or of Al or Zn, gather into islands, atoms also pass straight between those and the solids, which can speed etching as well as growth, though a step's values are a lone adatom's. Other atoms first have to leave theirs.", "simulation": "Our own mean-field rate equations, with 15 sites a nm² and nothing fitted to measurements, ran from the clean face for up to 100 cycles. Residues can go on building up for thousands, so even a growth that isn't marked as still changing may later fall, or stop. By-products never return, one with a metal, Si or B but no C or H leaves no faster than its vapour pressure in that functional allows (where it isn't also a reactant, and the calculated solids and 100 Pa of O2 can make it up; RPBE's is often many powers of ten above the others', and can give false etching), and the face keeps its structure. In a cycle, residues stay on top and block the face, and a solid that their chemical potentials favour is only noted. The precursor was also run by itself, on the steps that all its cycles on this face share, and once more with its metal's carbides, nitrides, oxides and phosphides free to grow and one atomic layer of the film within reach. Any carbon of its own can also become graphite, with no barrier, in a third such run, and in no other. In those three its own O, and its N except on a nitride, are crowded as its other fragments are. No other solid has a surface of its own, so the model can miss the growth of an oxide that ends a real window. The cycles ended sooner only where they repeated exactly, or were very slow to integrate. Any others are marked as still changing if their deposit varied by over 5% plus 0.005 atoms a nm² in the last 30, unless they swing. A swing's mean can depend on the time steps. Bare foreign adatoms that are under 1e-20 a site name no solid, unless the face also holds islands of them, or bare carbon chains.", "crowding": "A fragment's binding weakens as in DFT's layers of it, or of one with the same two or more atoms other than H, and steeply beyond the densest, which a small cell can make too sharp for a large ligand. Any other, and NH3, is raised by the layer's spreading pressure times its van der Waals footprint, and if it's volatile by at most its binding. Any attraction in DFT's layers is left out, unless single atoms gather into islands. A gas with a calculated vapour pressure counts as volatile above 1e-4 Pa, a sharp switch that can itself start or stop the growth. Only this cycle's own layers lend their curves, so another cycle on this face may crowd the same fragment differently. A molecule that may lie on top of the layer takes almost no room, so one that evaporates slowly can pile up past a layer. A metal complex's saddle is raised as its reactants are, and any other by the mean of its two sides. There are no hydrogen bonds between unlike species, so NH3 and H2O are hindered too much. In 5678 of our rev-vdW-DF2 calculations of a fragment or a saddle in a layer of another, made after this rule was chosen, the mean rise was 0.52 eV, and 0.80 eV by this rule, whose mean error was 0.50 eV (77% of the rises' mean size). 40% of those layers were of O, CO, Cl or F, and 75% on pure metals. A full layer can jam, since a step's products need their whole size in it, which can give a false lack of growth. Growth can be very sensitive to those sizes: making one residue 7% smaller cut one cycle's a hundredfold, and giving fragments that differ only in H their own sizes, in place of one, moved some onsets by over 200 K, in several functionals alike. The model also assumes that H crowds only H, that bare metal atoms crowd only each other, that a co-reactant's own O, N, halogen, Si, B, Al or Zn species crowd only each other (but for O beside a halide or oxide precursor), and that all the rest crowd each other. In DFT's layers those groups do crowd each other. The assumption stands in for a real layer's defects and for reactions on top of it, so the groups' amounts can add up to more than a real face holds. One further run has a single group. Where a layer was calculated in two cells, and its lone fragment binds more strongly in the wider one than in the narrower, that gain is left out, as is any smaller repulsion."}, "checks_against_measurements": ["This model missed our pass mark against published processes (70% of each outcome right, and temperatures within 50 K, better than guessing their median and 75% in order). So did an earlier version, whose cases guided its changes. It ran at its own doses, on flat faces, and is fitted to no case, but wasn't built blind to any. Growth counted, self-limited or not, at any temperature that the paper tried, unless one foreign solid stayed favoured. The figures are rev-vdW-DF2's. Its new cases are too few for a pass. Of 6 processes that grew the metal, it grew it in 3, but all of those are just old cases with one more dose. In 6 that grew an oxide or a nitride, it grew no metal, but nothing else either. For 7 precursors, its temperatures of decomposition were a mean 219 K from the published ones (42% of the absolute temperature; +162 K with its sign), or 120 K (23%; +40 K) if their carbon can become graphite, against 85 K for guessing their median. Many of the published ones are only upper bounds, and one is disputed. On the old cases, which are no test of the changes, it grew the metal in 19 of the 24 that did (RPBE in 4, and rev-vdW-DF2 in 2 if every adsorbate crowds every other), and wrongly in 3 of the 11 that didn't. It was off by 78 K (16%; +58 K) in 18 lowest reported temperatures of growth, against 47 K for guessing, and by 267 K (50%; +255 K) in 8 of decomposition, or 126 K (24%; +37 K) with graphite, against 86 K. Temperatures outside 50 to 650 °C count as those ends, and without graphite 9 of the 15 precursors didn't decompose below 650 °C. Most of the processes that grew the metal burn the ligands of Ru, Rh or Ir, and none confirms the model's growth from a chloride, or of a silicide or an aluminide.", "Against the tabulated enthalpies of 26 whole reactions of 12 precursors (halides, carbonyls and RuO₄), for each molecule of precursor, the mean absolute error was 1.57 eV (47% of the mean size) in rev-vdW-DF2, 1.59 (47%) in r²SCAN+rVV10, 1.94 (57%) in optB88-vdW and 1.76 (52%) in RPBE. Every one was too far uphill in every method, so the methods' spread doesn't show this error. VASP repeated three of them in all but RPBE, and was a further 0.05 to 0.36 eV uphill (2% to 13% of the error). In rev-vdW-DF2, 93 differences between them of over 0.3 eV (5.1 on average) were 15% off, and 95% had the right sign. So rev-vdW-DF2 missed our pass mark (0.5 eV and 15%). For 3 that burn two precursors' ligands, the mean absolute error was 5.53 eV (8.9% of the mean size) in rev-vdW-DF2, 4.46 (7.1%) in r²SCAN+rVV10, 5.67 (9.1%) in optB88-vdW and 4.88 (7.8%) in RPBE. So rev-vdW-DF2 missed our pass mark (the same).", "Against 15 barriers of small molecules on Ru, Rh, Ir and NiAl, derived from measurements (three are those of functionals that match molecular beams, one of them RPBE), the mean absolute error was 0.41 eV (46% of the mean size) in rev-vdW-DF2, 0.50 (55%) in r²SCAN+rVV10, 0.35 (39%) in optB88-vdW and 0.16 (18%) in RPBE. On average rev-vdW-DF2 put the 7 from the gas 0.56 eV (77%) too low, the 5 splittings on the surface 0.29 eV (31%) too low and the 3 recombinations 0.28 eV (22%) too high. In rev-vdW-DF2, 29 differences between them of over 0.2 eV (0.87 on average) were 58% off, and 86% had the right sign. So rev-vdW-DF2 missed our pass mark (0.2 eV and 25%, with differences under 50% off and 85% right in sign). RPBE met it. Trends between faces are barely tested. No measured case had a halogen, a precursor or a large ligand, or was on Mo or a silicide.", "Against 9 binding energies of H, O and small molecules on Ru, Rh and Ir, derived from measurements, the mean absolute error was 0.33 eV (29% of the mean size) in rev-vdW-DF2, 0.49 (43%) in r²SCAN+rVV10, 0.33 (29%) in optB88-vdW and 0.29 (25%) in RPBE. In rev-vdW-DF2, all of them were too strong. RPBE's error is mostly that of NH₃ and two alkanes, which it binds too weakly or not at all. In rev-vdW-DF2, 7 differences between them of over 0.2 eV (0.61 on average) were 25% off, and 100% had the right sign. So rev-vdW-DF2 missed our pass mark (0.2 eV and 25%, with differences under 50% off and 85% right in sign). Trends between faces are barely tested. No measured case had a halogen, a precursor or a large ligand, or was on Mo or a compound."], "this_network": {"fragments": 67, "steps": {"with a saddle": 88, "with no saddle on their lowest proposed path": 1, "with an estimated top": 3}, "layers": 11}, "how_steps_are_given": "Each functional's list is the reaction energy and the barrier (electronic, in eV), and log10 of the rate constant per second at 200, 300 and 400 °C. All are for the bare face, and count from reactants that lie apart, so crowding changes them. A rate is the constant times each reactant's coverage, and a landing's is for one site at its dose's pressure. The bonds and the prefactor are rev-vdW-DF2's, and the prefactor goes with the electronic barrier at 300 °C. The lists of fastest steps rank only scissions, chosen transfers and desorption, and not additions or most other reverse steps, which may be faster.", "cycle": {"simulation": "rev-vdW-DF2's at 400 °C", "outcome": "self-limited growth, with solid Mo2C favoured", "its last cycle's balance for each Mo atom, to two figures, without traces but with side reactions, which an endless supply of gas can make huge": "Mo(PhEt)2(g) + 18 H2O(g) → Mo(s) + 0.073 PhEt(g) + 2.8 CO2(g) + 12 CO(g) + 28 H2(g)", "route": "One closed route along that cycle's net flows, for one unit of Mo. Others run beside it, so its net reaction needn't be the balance.", "net": {"reaction": "Mo(PhEt)2(g) + 16 H2O(g) → Mo(s) + 16 CO(g) + 26 H2(g)", "electronic energy, and free energy at 200, 300 and 400 °C with each gas at 1 bar, in eV": {"rev-vdW-DF2": [27.68, 6.2, 2.88, -0.48], "r²SCAN+rVV10": [30.65, 9.16, 5.85, 2.49], "optB88-vdW": [25.84, 4.36, 1.04, -2.32], "RPBE": [24.69, 3.21, -0.1, -3.47]}, "agreement": "The functionals disagree on the sign at 300 °C, where they differ by up to 5.95 eV, or 241% of its mean size.", "by_other_methods": {"about": "Enthalpy at 298 K, partly from measurement. The gases and the solid's free atoms are in each method, in Gaussians, with rev-vdW-DF2's vibrations. The atoms condense by their elements' measured enthalpies of sublimation (CRC Handbook, 2000), and a compound forms from its elements in rev-vdW-DF2. It has no spin–orbit coupling, whose lowering of a heavy atom would put deposition further downhill. No rate or simulation uses it. Against the tabulated enthalpies of 12 reductions of gaseous halides and oxides by H₂, the mean absolute error was 0.46 eV (20% of the mean size) in ωB97M-V, 0.55 (23%) in ωB97M(2) and 0.35 (15%) in CCSD(T). So ωB97M-V missed our pass mark (0.5 eV and 15%). On the 26 reactions by which the slabs' methods were checked, the mean absolute error was 0.72 eV (21% of the mean size) in ωB97M-V, 0.85 (25%) in ωB97M(2) and 0.32 (9.4%) in CCSD(T). On the 3 that burn ligands, the mean absolute error was 1.68 eV (2.7% of the mean size) in ωB97M-V, 1.68 (2.7%) in ωB97M(2) and 0.32 (2.1%) in CCSD(T) (on the 1 that gave a value). No scored case had Rh or Ir.", "enthalpy_at_25_°C_eV": {"CCSD(T)": 19.57, "ωB97M-V": 19.91, "ωB97M(2)": 20.18}}}, "doses": [{"dose": "Mo(PhEt)2", "sum": "Mo(PhEt)2(g) → Mo(s) + 10 H2(g) + 6 C2* + 4 C*", "steps": [{"step": "Mo(PhEt)2(g) → Mo(PhEt)2*", "rev-vdW-DF2": [-2.2, 0.0, 3.7, 3.6, 3.6], "r²SCAN+rVV10": [-2.51, 0.0, 3.7, 3.6, 3.6], "optB88-vdW": [-2.11, 0.0, 3.7, 3.6, 3.6], "RPBE": [0.21, 0.21, -3.6, -3.2, -2.9]}, {"step": "Mo(PhEt)2* → Mo(cyclo[C(CHCH3)CHCHCHCHCH])(PhEt)* + H*", "rev-vdW-DF2": [-3.53, 0.38, 10.5, 11.1, 11.5], "r²SCAN+rVV10": [-3.86, 0.4, 10.4, 10.9, 11.4], "optB88-vdW": [-3.21, 0.44, 9.9, 10.5, 11.0], "RPBE": [-2.18, 0.46, 9.7, 10.4, 10.9], "bonds_at_the_saddle": "C–H 1.47 Å", "log10_prefactor": 14.4}, {"step": "Mo(cyclo[C(CHCH3)CHCHCHCHCH])(PhEt)* → Mo(PhEt)* + cyclo[C(CHCH3)CHCHCHCHCH]*", "rev-vdW-DF2": [-0.51, 0.75, 4.5, 6.1, 7.2], "r²SCAN+rVV10": [-0.55, 0.85, 3.5, 5.2, 6.5], "optB88-vdW": [-0.59, 0.53, 6.9, 8.1, 8.9], "RPBE": [-0.69, 0.08, 11.6, 12.0, 12.2], "bonds_at_the_saddle": "Mo–C 2.95 Å", "log10_prefactor": 12.7}, {"step": "Mo(PhEt)* → Mo(cyclo[C(CHCH3)CHCHCHCHCH])* + H*", "rev-vdW-DF2": [-0.53, 0.46, 9.0, 9.6, 10.1], "r²SCAN+rVV10": [-0.67, 0.41, 9.6, 10.1, 10.5], "optB88-vdW": [-0.4, 0.55, 8.1, 8.9, 9.4], "RPBE": [-0.12, 0.72, 6.2, 7.3, 8.1], "bonds_at_the_saddle": "C–H 1.44 Å", "log10_prefactor": 13.7}, {"step": "Mo(cyclo[C(CHCH3)CHCHCHCHCH])* → Mo* + cyclo[C(CHCH3)CHCHCHCHCH]*", "rev-vdW-DF2": [-0.16, 0.58, 7.0, 8.1, 8.9], "r²SCAN+rVV10": [-0.16, 0.63, 6.5, 7.7, 8.5], "optB88-vdW": [-0.22, 0.49, 8.0, 8.9, 9.6], "RPBE": [-0.3, 0.49, 8.0, 8.9, 9.6], "bonds_at_the_saddle": "Mo–C 2.98 Å", "log10_prefactor": 13.2}, {"step": "cyclo[C(CHCH3)CHCHCHCHCH]* → cyclo[C(CHCH2)CHCHCHCHCH]* + H*", "times": "2", "rev-vdW-DF2": [-0.69, 0.33, 10.6, 11.0, 11.3], "r²SCAN+rVV10": [-0.75, 0.36, 10.3, 10.8, 11.1], "optB88-vdW": [-0.66, 0.39, 9.9, 10.5, 10.8], "RPBE": [-0.6, 0.41, 9.8, 10.3, 10.7], "bonds_at_the_saddle": "C–H 1.52 Å", "log10_prefactor": 13.9}, {"step": "cyclo[C(CHCH2)CHCHCHCHCH]* → cyclo[C(CHCH)CHCHCHCHCH]* + H*", "times": "2", "rev-vdW-DF2": [-0.29, 0.62, 7.9, 8.8, 9.5], "r²SCAN+rVV10": [-0.33, 0.67, 7.3, 8.4, 9.1], "optB88-vdW": [-0.23, 0.65, 7.5, 8.5, 9.3], "RPBE": [-0.22, 0.66, 7.4, 8.5, 9.2], "bonds_at_the_saddle": "C–H 1.67 Å", "log10_prefactor": 14.3}, {"step": "cyclo[C(CHCH)CHCHCHCHCH]* → cyclo[C(CCH)CHCHCHCHCH]* + H*", "times": "2", "rev-vdW-DF2": [-0.64, 0.48, 9.3, 10.0, 10.5], "r²SCAN+rVV10": [-0.74, 0.46, 9.4, 10.1, 10.6], "optB88-vdW": [-0.57, 0.56, 8.5, 9.3, 9.9], "RPBE": [-0.62, 0.51, 8.9, 9.7, 10.2], "bonds_at_the_saddle": "C–H 1.48 Å", "log10_prefactor": 14.2}, {"step": "cyclo[C(CCH)CHCHCHCHCH]* → cyclo[C(CCH)CCHCHCHCH]* + H*", "times": "2", "rev-vdW-DF2": [0.17, 1.01, 3.8, 5.4, 6.6], "r²SCAN+rVV10": [0.15, 1.07, 3.1, 4.9, 6.1], "optB88-vdW": [0.18, 1.07, 3.1, 4.9, 6.1], "RPBE": [0.2, 1.06, 3.2, 4.9, 6.2], "bonds_at_the_saddle": "C–H 1.57 Å", "log10_prefactor": 14.3}, {"step": "cyclo[C(CCH)CCHCHCHCH]* → cyclo[C(C)CCHCHCHCH]* + CH*", "times": "2", "rev-vdW-DF2": [-0.04, 1.12, 1.8, 3.8, 5.2], "r²SCAN+rVV10": [-0.11, 1.16, 1.3, 3.4, 4.8], "optB88-vdW": [-0.08, 1.12, 1.8, 3.8, 5.2], "RPBE": [-0.06, 1.15, 1.5, 3.5, 5.0], "bonds_at_the_saddle": "C–C 2.04 Å", "log10_prefactor": 13.6}, {"step": "cyclo[C(C)CCHCHCHCH]* → CCHCHCHCHCC*", "times": "2", "rev-vdW-DF2": [-0.69, 0.92, 3.9, 5.6, 6.7], "r²SCAN+rVV10": [-0.86, 0.89, 4.2, 5.8, 6.9], "optB88-vdW": [-0.68, 0.97, 3.3, 5.1, 6.3], "RPBE": [-0.73, 0.92, 3.9, 5.5, 6.7], "bonds_at_the_saddle": "C–C 1.89 Å", "log10_prefactor": 13.6}, {"step": "CCHCHCHCHCC* → CCHCHCCHCC* + H*", "times": "2", "rev-vdW-DF2": [-0.28, 0.6, 8.3, 9.2, 9.9], "r²SCAN+rVV10": [-0.36, 0.61, 8.2, 9.1, 9.8], "optB88-vdW": [-0.27, 0.66, 7.6, 8.6, 9.4], "RPBE": [-0.26, 0.65, 7.7, 8.8, 9.5], "bonds_at_the_saddle": "C–H 1.61 Å", "log10_prefactor": 14.4}, {"step": "CCHCHCCHCC* → CHCCHCC* + CHC*", "times": "2", "rev-vdW-DF2": [-0.62, 0.95, 4.0, 5.6, 6.7], "r²SCAN+rVV10": [-0.67, 0.96, 3.9, 5.5, 6.6], "optB88-vdW": [-0.53, 1.09, 2.5, 4.4, 5.7], "RPBE": [-0.6, 1.09, 2.5, 4.3, 5.6], "bonds_at_the_saddle": "C–C 1.80 Å", "log10_prefactor": 13.9}, {"step": "CHCCHCC* → CHCCH* + C2*", "times": "2", "rev-vdW-DF2": [-0.47, 0.92, 3.7, 5.3, 6.5], "r²SCAN+rVV10": [-0.61, 0.87, 4.2, 5.7, 6.8], "optB88-vdW": [-0.46, 0.97, 3.2, 4.9, 6.1], "RPBE": [-0.43, 1.02, 2.7, 4.5, 5.7], "bonds_at_the_saddle": "C–C 2.06 Å", "log10_prefactor": 13.4}, {"step": "CHCCH* → CHC* + CH*", "times": "2", "rev-vdW-DF2": [-0.78, 0.51, 7.9, 8.9, 9.5], "r²SCAN+rVV10": [-0.92, 0.51, 8.0, 8.9, 9.6], "optB88-vdW": [-0.83, 0.51, 8.0, 9.0, 9.6], "RPBE": [-0.83, 0.5, 8.1, 9.0, 9.6], "bonds_at_the_saddle": "C–C 1.96 Å", "log10_prefactor": 13.4}, {"step": "CHC* → C2* + H*", "times": "4", "rev-vdW-DF2": [-0.15, 1.0, 3.8, 5.5, 6.6], "r²SCAN+rVV10": [-0.21, 1.02, 3.6, 5.3, 6.5], "optB88-vdW": [-0.14, 1.05, 3.3, 5.1, 6.3], "RPBE": [-0.1, 1.05, 3.3, 5.0, 6.3], "bonds_at_the_saddle": "C–H 1.39 Å", "log10_prefactor": 14.3}, {"step": "CH* → C* + H*", "times": "4", "rev-vdW-DF2": [-0.01, 1.11, 2.3, 4.2, 5.5], "r²SCAN+rVV10": [-0.03, 1.18, 1.5, 3.5, 4.9], "optB88-vdW": [0.04, 1.17, 1.6, 3.6, 5.0], "RPBE": [0.16, 1.24, 0.9, 3.0, 4.5], "bonds_at_the_saddle": "C–H 1.53 Å", "log10_prefactor": 13.9}, {"step": "2 H* → H2*, with no saddle by assumption", "times": "10", "note": "Many starts of H2* fell apart as they relaxed on the learned potential PET-MAD, so the simulation lets it split and rejoin with no saddle, beside any path that has one. DFT didn't test that.", "reaction_energy_eV": {"rev-vdW-DF2": 1.01, "r²SCAN+rVV10": 1.13, "optB88-vdW": 0.99, "RPBE": 0.95}}, {"step": "H2* → H2(g)", "times": "10", "rev-vdW-DF2": [0.4, 0.4, 10.5, 11.1, 11.6], "r²SCAN+rVV10": [0.49, 0.49, 9.5, 10.3, 10.9], "optB88-vdW": [0.35, 0.35, 11.0, 11.6, 11.9], "RPBE": [0.21, 0.21, 12.6, 12.8, 13.0], "log10_prefactor": 14.7}, {"step": "Mo* → Mo(s)", "reaction_energy_eV": {"rev-vdW-DF2": -1.12, "r²SCAN+rVV10": -1.18, "optB88-vdW": -1.03, "RPBE": -0.99}}]}, {"dose": "H2O", "sum": "16 H2O(g) + 6 C2* + 4 C* → 16 CO(g) + 16 H2(g)", "steps": [{"step": "H2O(g) → H2O*", "times": "16", "rev-vdW-DF2": [-0.68, 0.0, 5.3, 5.2, 5.2], "r²SCAN+rVV10": [-0.79, 0.0, 5.3, 5.2, 5.2], "optB88-vdW": [-0.69, 0.0, 5.3, 5.2, 5.2], "RPBE": [-0.29, 0.0, 5.3, 5.2, 5.2]}, {"step": "H2O* → OH* + H*", "times": "16", "rev-vdW-DF2": [-1.43, 0.37, 9.9, 10.3, 10.5], "r²SCAN+rVV10": [-1.58, 0.37, 9.9, 10.3, 10.5], "optB88-vdW": [-1.45, 0.4, 9.5, 10.0, 10.3], "RPBE": [-1.17, 0.54, 8.1, 8.8, 9.3], "bonds_at_the_saddle": "O–H 1.19 Å", "log10_prefactor": 13.5}, {"step": "OH* → H* + O*", "times": "16", "rev-vdW-DF2": [-1.12, 0.65, 8.0, 8.9, 9.6], "r²SCAN+rVV10": [-1.17, 0.69, 7.6, 8.6, 9.3], "optB88-vdW": [-1.12, 0.7, 7.4, 8.5, 9.2], "RPBE": [-1.11, 0.64, 8.1, 9.0, 9.7], "bonds_at_the_saddle": "O–H 1.16 Å", "log10_prefactor": 14.6}, {"step": "C2* + O* → CCO*", "times": "6", "rev-vdW-DF2": [2.17, 2.7, -15.2, -10.2, -6.7], "r²SCAN+rVV10": [2.36, 2.87, -17.0, -11.7, -8.0], "optB88-vdW": [2.22, 2.74, -15.7, -10.6, -7.0], "RPBE": [1.98, 2.7, -15.2, -10.2, -6.7], "bonds_at_the_saddle": "C–O 1.58 Å", "log10_prefactor": 13.5}, {"step": "CCO* → CO* + C*", "times": "6", "rev-vdW-DF2": [-0.3, 0.84, 4.9, 6.4, 7.5], "r²SCAN+rVV10": [-0.37, 0.89, 4.4, 6.1, 7.2], "optB88-vdW": [-0.3, 0.79, 5.4, 6.9, 7.9], "RPBE": [-0.23, 0.64, 7.0, 8.2, 9.1], "bonds_at_the_saddle": "C–C 1.78 Å", "log10_prefactor": 13.9}, {"step": "C* + O* → CO*", "times": "10", "rev-vdW-DF2": [1.73, 2.56, -13.8, -9.0, -5.7], "r²SCAN+rVV10": [1.88, 2.79, -16.1, -11.0, -7.4], "optB88-vdW": [1.71, 2.54, -13.5, -8.8, -5.5], "RPBE": [1.4, 2.42, -12.3, -7.8, -4.7], "bonds_at_the_saddle": "C–O 1.88 Å", "log10_prefactor": 13.5}, {"step": "CO* → CO(g)", "times": "16", "rev-vdW-DF2": [1.97, 1.97, -4.7, -1.1, 1.4], "r²SCAN+rVV10": [2.17, 2.17, -6.7, -2.8, -0.1], "optB88-vdW": [1.91, 1.91, -4.0, -0.5, 1.8], "RPBE": [1.45, 1.45, 0.9, 3.5, 5.3], "log10_prefactor": 16.2}, {"step": "2 H* → H2*, with no saddle by assumption", "times": "16", "values": "as above"}, {"step": "H2* → H2(g)", "times": "16", "values": "as above"}]}]}, "competing_reactions": {"fastest_steps_of_each_reactant_and_ligand": {"Mo(PhEt)2*": [{"step": "Mo(PhEt)2* → Mo(cyclo[C(CHCH3)CHCHCHCHCH])(PhEt)* + H*", "values": "as above"}, {"step": "Mo(PhEt)2* → Mo(PhEt)* + PhEt*", "note": "Its top isn't a converged saddle, but is held where a learned potential's was.", "rev-vdW-DF2": [-3.34, 1.6, 3.4, 4.7], "r²SCAN+rVV10": [-3.56, 1.04, 2.1, 3.8, 5.1], "optB88-vdW": [-3.21, 1.09, 1.4, 3.3, 4.6], "RPBE": [-2.56, 1.12, 1.1, 3.1, 4.4], "log10_prefactor": 12.9}, {"step": "Mo(PhEt)2* → Mo(PhEt)2(g)", "rev-vdW-DF2": [2.2, 2.2, -5.5, -1.3, 1.5], "r²SCAN+rVV10": [2.51, 2.51, -8.9, -4.1, -0.8], "optB88-vdW": [2.11, 2.11, -4.5, -0.5, 2.2], "RPBE": [-0.21, 0.0, 13.0, 13.1, 13.1], "log10_prefactor": 18.0}], "H2O*": [{"step": "H2O* + O* → 2 OH*", "rev-vdW-DF2": [-0.32, 0.23, 10.3, 10.5, 10.6], "r²SCAN+rVV10": [-0.41, 0.2, 10.6, 10.8, 10.9], "optB88-vdW": [-0.34, 0.25, 10.1, 10.3, 10.5], "RPBE": [-0.06, 0.45, 7.9, 8.5, 9.0], "bonds_at_the_saddle": "O–H 1.19 Å, H–O 1.23 Å", "log10_prefactor": 12.5}, {"step": "H2O* → OH* + H*", "values": "as above"}, {"step": "H2O* → H2O(g)", "rev-vdW-DF2": [0.68, 0.68, 8.4, 9.4, 10.2], "r²SCAN+rVV10": [0.79, 0.79, 7.2, 8.5, 9.3], "optB88-vdW": [0.69, 0.69, 8.3, 9.4, 10.1], "RPBE": [0.29, 0.29, 12.5, 12.9, 13.1], "log10_prefactor": 15.4}], "PhEt*": [{"step": "PhEt* → cyclo[C(CHCH3)CHCHCHCHCH]* + H*", "rev-vdW-DF2": [-0.7, 0.19, 11.7, 11.8, 12.0], "r²SCAN+rVV10": [-0.85, 0.17, 11.9, 12.0, 12.1], "optB88-vdW": [-0.59, 0.24, 11.2, 11.4, 11.6], "RPBE": [-0.3, 0.37, 9.7, 10.3, 10.6], "bonds_at_the_saddle": "C–H 1.47 Å", "log10_prefactor": 13.5}, {"step": "PhEt* → PhEt(g)", "rev-vdW-DF2": [2.65, 2.65, -10.4, -5.4, -2.0], "r²SCAN+rVV10": [2.95, 2.95, -13.6, -8.0, -4.2], "optB88-vdW": [2.48, 2.48, -8.6, -3.9, -0.7], "RPBE": [0.8, 0.8, 9.3, 10.8, 11.9], "log10_prefactor": 17.9}]}, "the_precursor_alone": {"about": "One dose and purge of the precursor on the clean face at 400 °C, in rev-vdW-DF2's simulation.", "gases_given_off_less_taken_up_per_nm2": {"H2(g)": 9.1, "Mo(PhEt)2(g)": -0.94, "cyclo[C(CCH)CHCHCHCHCH](g)": 0.095}, "left_on_each_nm2": {"C2*": 6.7, "C*": 0.86}, "one_of_its_routes": "Mo(PhEt)2(g) → Mo(s) + 10 H2(g) + 8 C2*", "steps": [{"step": "Mo(PhEt)2(g) → Mo(PhEt)2*", "values": "as above"}, {"step": "Mo(PhEt)2* → Mo(cyclo[C(CHCH3)CHCHCHCHCH])(PhEt)* + H*", "values": "as above"}, {"step": "Mo(cyclo[C(CHCH3)CHCHCHCHCH])(PhEt)* → Mo(PhEt)* + cyclo[C(CHCH3)CHCHCHCHCH]*", "values": "as above"}, {"step": "Mo(PhEt)* → Mo(cyclo[C(CHCH3)CHCHCHCHCH])* + H*", "values": "as above"}, {"step": "Mo(cyclo[C(CHCH3)CHCHCHCHCH])* → Mo* + cyclo[C(CHCH3)CHCHCHCHCH]*", "values": "as above"}, {"step": "cyclo[C(CHCH3)CHCHCHCHCH]* → cyclo[C(CHCH2)CHCHCHCHCH]* + H*", "times": "2", "values": "as above"}, {"step": "cyclo[C(CHCH2)CHCHCHCHCH]* → cyclo[C(CHCH)CHCHCHCHCH]* + H*", "times": "2", "values": "as above"}, {"step": "cyclo[C(CHCH)CHCHCHCHCH]* → cyclo[C(CCH)CHCHCHCHCH]* + H*", "times": "2", "values": "as above"}, {"step": "cyclo[C(CCH)CHCHCHCHCH]* → cyclo[C(CCH)CCHCHCHCH]* + H*", "times": "2", "values": "as above"}, {"step": "cyclo[C(CCH)CCHCHCHCH]* → cyclo[C(C)CCHCHCHCH]* + CH*", "times": "2", "values": "as above"}, {"step": "cyclo[C(C)CCHCHCHCH]* → CCHCHCHCHCC*", "times": "2", "values": "as above"}, {"step": "CCHCHCHCHCC* → CCHCHCCHCC* + H*", "times": "2", "values": "as above"}, {"step": "CCHCHCCHCC* → CHCCHCC* + CHC*", "times": "2", "values": "as above"}, {"step": "CHCCHCC* → CHCCH* + C2*", "times": "2", "values": "as above"}, {"step": "CHCCH* → CHC* + CH*", "times": "2", "values": "as above"}, {"step": "CHC* → C2* + H*", "times": "4", "values": "as above"}, {"step": "CH* → C* + H*", "times": "4", "values": "as above"}, {"step": "2 C* → C2*", "times": "2", "rev-vdW-DF2": [-0.13, 1.65, -4.3, -1.3, 0.9], "r²SCAN+rVV10": [-0.1, 1.72, -5.0, -1.9, 0.4], "optB88-vdW": [-0.21, 1.57, -3.5, -0.6, 1.4], "RPBE": [-0.35, 1.39, -1.5, 1.1, 2.8], "bonds_at_the_saddle": "C–C 2.06 Å", "log10_prefactor": 13.2}, {"step": "2 H* → H2*, with no saddle by assumption", "times": "10", "values": "as above"}, {"step": "H2* → H2(g)", "times": "10", "values": "as above"}, {"step": "Mo* → Mo(s)", "values": "as above"}]}, "by_thermodynamics": {"about": "Each reactant's most favourable overall reaction by itself or with the film, whatever its rate, among the calculated solids and this network's gases, by rev-vdW-DF2's free energy at 300 °C.", "Mo(PhEt)2": {"reaction": "31 Mo(s) + Mo(PhEt)2(g) → 16 Mo2C(s) + 10 H2(g)", "electronic energy, and free energy at 200, 300 and 400 °C with each gas at 1 bar, in eV": {"rev-vdW-DF2": [-8.81, -16.41, -17.45, -18.54], "r²SCAN+rVV10": [-7.02, -14.62, -15.66, -16.75], "optB88-vdW": [-8.04, -15.63, -16.67, -17.76], "RPBE": [-4.61, -12.21, -13.25, -14.34]}, "agreement": "The functionals agree on the sign at 300 °C, where they differ by up to 4.20 eV, or 27% of its mean size."}, "H2O": {"reaction": "1/2 Mo(s) + H2O(g) → 1/2 MoO2(s) + H2(g)", "electronic energy, and free energy at 200, 300 and 400 °C with each gas at 1 bar, in eV": {"rev-vdW-DF2": [-0.71, -0.67, -0.63, -0.59], "r²SCAN+rVV10": [-0.76, -0.72, -0.67, -0.63], "optB88-vdW": [-0.9, -0.86, -0.81, -0.77], "RPBE": [-0.23, -0.19, -0.15, -0.11]}, "agreement": "The functionals agree on the sign at 300 °C, where they differ by up to 0.66 eV, or 117% of its mean size."}}, "decomposition_in_the_gas": {"method": "Single points in Gaussian bases in our DFT code, on PBE0-D3(BJ) structures, for the single steps that a search with the learned potential OrbMol-v2 found likeliest. Saddles have transition-state theory's rates, and bonds that break without one a ceiling, from rejoining at every collision. The rates are for 10 Pa of the vapour in 100 Pa of N2, and are forward ones alone, so less is lost where the products rejoin. Surfaces, chains and routes of several steps aren't counted, and can be far faster. Against 5 measured rates of silanes' and aluminium alkyls' eliminations at high pressure, the rates were off by a mean factor of 18.1 in ωB97M-V, 19.8 in PBE0-D3(BJ) and 86.0 in r²SCAN-D4. As free-energy barriers, in ωB97M-V, 8 differences between them of over 0.2 eV (0.68 on average) were 29% off, and 100% had the right sign. So ωB97M-V missed our pass mark (tenfold, with differences under 50% off and 85% right in sign). No transition metal's rate was checked, nor the slowing at low pressure. These rates aren't in the simulation.", "Mo(PhEt)2": {"fastest_at_400_°C": "Mo(PhEt)2 → Mo(cyclo[C(CH2)CHCHCHCHCH])(PhEt) + CH3", "log10 of a ceiling on the calculated channels' forward rate per second at 200, 300 and 400 °C": {"ωB97M-V": [-14.9, -8.8, -4.5], "PBE0-D3(BJ)": [-14.3, -8.4, -4.2], "r²SCAN-D4": [-11.4, -6.0, -2.1], "ωB97M(2)": [-17.5, -11.0, -6.4]}}, "H2O": {"fastest_at_400_°C": "H2O → OH + H", "log10 of a ceiling on the calculated channels' forward rate per second at 200, 300 and 400 °C": {"ωB97M-V": [-45.4, -36.0, -29.4], "PBE0-D3(BJ)": [-44.1, -35.0, -28.5], "r²SCAN-D4": [-44.1, -34.9, -28.5], "ωB97M(2)": [-45.7, -36.3, -29.6], "CCSD(T)": [-45.7, -36.3, -29.6]}}}}, "simulated_growth": {"about": "Simulated every 25 °C. Growth is the metal's atoms a nm² in the last cycle, and counts from 0.15. It's unlimited, as in chemical vapour deposition, if it's over 30 or if a dose of the precursor by itself still deposits over a quarter as much after 200 to 1,900 s of it, on the shared steps, which lack any traps or routes that this cycle's add. That deposit may then still be changing, by tenfold or more. What one reactant deposits otherwise is named at about that share, and etching is a net loss of the metal. Such rates assume an endless supply of gas. Self-limited growth needn't be saturated, since the cycle may clear the residues that stop a reactant by itself. A window is where growth is self-limited, the metal's share of the deposit is within 9 at.% of the film's, the precursor doesn't go on depositing with its residues, and no foreign solid is named. One is named only if it's favoured at the end of every dose (in unlimited growth, of the precursor's), among the elements and the incomplete set of compounds, nearly all binary, that were calculated. The face also has to hold over one atom a nm² of each of its foreign elements, even if only in whole ligands, so a solid may be favoured within a window too. Of several, the one that gains most for each of its atoms is named, though another may be more stable. All four functionals put every checked deposition from a halide, a carbonyl or RuO4 too far uphill, by about half of its enthalpy's mean size, so a lack of growth, or etching, may be false even where they agree.", "doubt": "The precursor's carbon has no sink in the model's main runs, so any that stays shuts the face, and limits the growth by assumption. A lack of deposition by the precursor alone, or a window's upper end, is therefore no sign that it's stable. In the other limit, if its carbon can also become graphite with no barrier, which may be too easy, the precursor alone first goes on depositing at 200 °C in rev-vdW-DF2. Only bare C atoms and chains become graphite, so any other fragments can jam the face, and delay that by over 100 K. Near or below the simulated amounts of O*, DFT's layers rebuild the face or react, so their saturation is unsure, and a real face may go on reacting.", "rev-vdW-DF2": {"outcomes": {"50 to 150 °C": "no growth of Mo, with solid MoO2 favoured", "175 to 200 °C": "no growth of Mo, with solid C favoured", "225 to 350 °C": "no growth of Mo, with solid MoC favoured", "375 °C": "self-limited growth, with solid MoC favoured", "400 to 425 °C": "self-limited growth, with solid Mo2C favoured", "450 to 650 °C": "self-limited growth"}, "°C": [100, 150, 200, 250, 300, 350, 400], "Mo in a cycle": [0, 0, 0, 0, 0.016, 0.11, 0.42], "Mo from the precursor alone, with no sink for its carbon": [0, 0, 0, 0, 0, 0, 0], "Mo from the precursor alone, if its residues can form solids, and its carbon graphite, with no barrier": [0, 0, 0.9, 5.1, 77, 740, 2900], "C left in broken ligands by its first dose": [19, 19, 19, 18, 14, 14, 14], "at_350_°C_where_the_cycles_give_no_growth": {"left_on_each_nm2": {"O*": 14, "C2*": 5.3, "C*": 1.4}, "most_limiting_step": "C2* + O* → CCO*, in the dose and purge of H2O. Its barrier on the bare face is 2.70 eV. Made ten times faster both ways, it raises the growth a few cycles later from 0.11 to 0.27, the most of 26 tried that pile up no residue. Over the last 20 of 200 more cycles the mean growth is 0.27 with that haste, and 0.11 without."}}, "r²SCAN+rVV10": {"outcomes": {"50 to 175 °C": "no growth of Mo, with solid MoO2 favoured", "200 to 225 °C": "no growth of Mo, with solid C favoured", "250 °C": "no growth of Mo, with solid MoO2 favoured", "275 to 375 °C": "no growth of Mo, with solid MoC favoured", "400 to 425 °C": "self-limited growth, with solid MoC favoured", "450 °C": "self-limited growth, with solid Mo2C favoured", "475 to 650 °C": "self-limited growth"}, "°C": [100, 150, 200, 250, 300, 350, 400], "Mo in a cycle": [0, 0, 0, 0, 0.0053, 0.038, 0.2], "Mo from the precursor alone, with no sink for its carbon": [0, 0, 0, 0, 0, 0, 0], "Mo from the precursor alone, if its residues can form solids, and its carbon graphite, with no barrier": [0, 0, 0.012, 1.3, 8.1, 100, 700], "C left in broken ligands by its first dose": [20, 20, 20, 20, 18, 14, 14], "at_375_°C_where_the_cycles_give_no_growth": {"left_on_each_nm2": {"O*": 14, "C2*": 5.9, "C*": 0.79}, "most_limiting_step": "C2* + O* → CCO*, in the dose and purge of H2O. Its barrier on the bare face is 2.87 eV. Made ten times faster both ways, it raises the growth a few cycles later from 0.092 to 0.25, the most of 25 tried that pile up no residue. Over the last 20 of 200 more cycles the mean growth is 0.25 with that haste, and 0.092 without."}}, "optB88-vdW": {"outcomes": {"50 to 150 °C": "no growth of Mo, with solid MoO2 favoured", "175 to 200 °C": "no growth of Mo, with solid C favoured", "225 °C": "no growth of Mo, with solid MoO2 favoured", "250 to 300 °C": "no growth of Mo, with solid C favoured", "325 °C": "no growth of Mo, with solid MoC favoured", "350 to 375 °C": "self-limited growth, with solid MoC favoured", "400 to 425 °C": "self-limited growth, with solid Mo2C favoured", "450 to 650 °C": "self-limited growth"}, "°C": [100, 150, 200, 250, 300, 350, 400], "Mo in a cycle": [0, 0, 0, 0, 0.024, 0.15, 0.42], "Mo from the precursor alone, with no sink for its carbon": [0, 0, 0, 0, 0, 0, 0], "Mo from the precursor alone, if its residues can form solids, and its carbon graphite, with no barrier": [0, 0, 1.1, 6.1, 95, 870, 2900], "C left in broken ligands by its first dose": [19, 19, 19, 16, 14, 14, 14], "at_325_°C_where_the_cycles_give_no_growth": {"left_on_each_nm2": {"O*": 14, "C2*": 5.2, "C*": 1.5}, "most_limiting_step": "H2O* + O* → 2 OH*, in the dose and purge of H2O. Its barrier on the bare face is 0.25 eV. Made ten times faster both ways, it raises the growth a few cycles later from 0.063 to 0.15, the most of 28 tried that pile up no residue. Over the last 20 of 200 more cycles the mean growth is 0.15 with that haste, and 0.063 without."}}, "RPBE": {"outcomes": {"50 to 200 °C": "no growth of Mo", "225 °C": "no growth of Mo, with solid MoO2 favoured", "250 to 625 °C": "no growth of Mo, with solid Mo4O11 favoured", "650 °C": "no growth of Mo"}, "°C": [100, 150, 200, 250, 300, 350, 400], "Mo in a cycle": [0, 0, 0, 0, 0, 0, 0], "Mo from the precursor alone, with no sink for its carbon": [0, 0, 0, 0, 0, 0, 0], "Mo from the precursor alone, if its residues can form solids, and its carbon graphite, with no barrier": [0, 0, 0, 0, 0, 0, 0], "C left in broken ligands by its first dose": [0, 0, 0, 0, 0, 0, 0], "at_400_°C_where_the_cycles_give_no_growth": {"left_on_each_nm2": {"O*": 14}, "most_limiting_step": "Mo(PhEt)2* → Mo(cyclo[C(CHCH3)CHCHCHCHCH])(PhEt)* + H*, in the dose and purge of Mo(PhEt)2. Its barrier on the bare face is 0.46 eV. Made ten times faster both ways, it raises the growth a few cycles later from 0.00022 to 0.0021, the most of 28 tried that pile up no residue. Over the last 20 of 200 more cycles the mean growth is 0.0021 with that haste, and 0.00022 without."}}, "rev-vdW-DF2, if every adsorbate crowds every other": {"50 to 125 °C": "no growth of Mo, with solid MoC favoured", "150 to 200 °C": "no growth of Mo, with solid MoO2 favoured", "225 to 300 °C": "no growth of Mo, with solid C favoured", "325 to 575 °C": "no growth of Mo, with solid MoO2 favoured", "600 to 650 °C": "no growth of Mo, with solid MoO2 favoured; the precursor by itself deposits more if its residues can form MoC"}}, "one_simulated_cycle": {"about": "Cycle 4 of rev-vdW-DF2's simulation at 400 °C, on each nm². Only the largest amounts are given.", "doses": [{"dose": "Mo(PhEt)2", "gases_given_off_less_taken_up": {"H2(g)": 4.0, "Mo(PhEt)2(g)": -0.42, "PhEt(g)": 0.031, "CO(g)": 0.029}, "left_after_its_purge": {"O*": 14, "C2*": 6.1, "C*": 1.4}}, {"dose": "H2O", "gases_given_off_less_taken_up": {"H2O(g)": -7.6, "H2(g)": 7.6, "CO(g)": 5.2, "CO2(g)": 1.2}, "left_after_its_purge": {"O*": 14, "C2*": 3.5, "C*": 0.33}}]}, "simulated_window_up_to_400_°C": {"rev-vdW-DF2": "none", "r²SCAN+rVV10": "none", "optB88-vdW": "none", "RPBE": "none", "agreement": "No functional has one.", "rev-vdW-DF2, if every adsorbate crowds every other": "none", "self-limited growth, without the window's other conditions": {"rev-vdW-DF2": "375 to 400 °C", "r²SCAN+rVV10": "400 °C", "optB88-vdW": "350 to 400 °C", "RPBE": "none"}}}